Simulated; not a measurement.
{"formula": "CsNa2VSe4", "space_group": "I-42m", "property": "orbital make-up of the electronic states", "method": {"name": "r²SCAN+rVV10, with Löwdin's projections of the states", "program": "our DFT code", "known_error": "In our tests on 61 crystals, our DFT code and VASP agreed within 0.05 eV on a centre and 1 point on a share nine times in ten, but another choice of orbitals often changes a share by 10 to 60% of itself, and typically moves a centre by 0.1 eV, or by 0.3 for an early metal's d and 0.7 for a metal's p."}, "notes": ["Our DFT code projects the states on free atoms' orbitals, made orthogonal by Löwdin's method, and our own script averages over energy, so counts and shares are approximate.", "A shell's centre is the mean energy of the middle 80% of its filled states, over all its element's atoms, and its marks are the means around their 10% and 90% points. Its count includes its share of the bonds, so a formally empty shell has one too.", "Energies are from the valence-band top, and states are counted down to −17 eV. A shell may have gaps between its marks, so its centre is a mean and needn't be a level. Weight in a distant band can pull a mark far out, and the centre too.", "The shares of the highest filled and the lowest empty state are means over any states that are degenerate with them. Those within 0.3 eV can differ, since a flatter band nearby can outweigh that state.", "The rest of the states lies in shells that aren't named, such as most elements' outer s, or in no orbital, as between the atoms. Most metals' empty p shells aren't projected on, so their neighbours' counts and shares take in part of that weight.", "The empty d shell of Cs isn't projected on, so the other atoms' shares take in part of that weight.", "These states are calculated without spin–orbit coupling, which would split Cs 5p and Se 4p.", "The remaining notes are on the crystal's structure and ground state.", "The gap in r²SCAN+rVV10 is typically 20 to 30% too narrow, by our tests."], "structure": {"cell": {"a": 7.45, "c": 8.94}, "sites": [["Cs", "2a", 0, 0, 0], ["Na", "4d", 0, 0.5, 0.25], ["V", "2b", 0, 0, 0.5], ["Se", "8i", 0.1775, 0.1775, 0.3542]], "relaxed_in": "r²SCAN+rVV10", "starting_structure": "a calculated one from the Alexandria database"}, "values": {"filled_shells": {"Cs 5p": {"electrons_per_atom": 6.0, "centre_eV": -7.52, "lower_mark_eV": -7.6, "upper_mark_eV": -7.4}, "V 3d": {"electrons_per_atom": 3.7, "centre_eV": -1.96, "lower_mark_eV": -4.0, "upper_mark_eV": -1.5}, "Se 4p": {"electrons_per_atom": 4.8, "centre_eV": -1.48, "lower_mark_eV": -2.5, "upper_mark_eV": -0.3}}, "shares_within_0.3_eV_of_the_valence_band_top_percent": {"Se 4p": 97, "V 3d": 1, "the rest": 2}, "shares_within_0.3_eV_of_the_conduction_band_bottom_percent": {"V 3d": 73, "Se 4p": 16, "the rest": 11}, "shares_of_the_highest_filled_state_percent": {"Se 4p": 99, "the rest": 1}, "shares_of_the_lowest_empty_state_percent": {"V 3d": 78, "Se 4p": 7, "the rest": 14}}, "ground_state": {"method": "r²SCAN+rVV10", "program": "our DFT code", "energy_above_hull_meV_per_atom": 40, "magnetic_order": "none"}, "notes_on_the_results": {"notes": ["The highest energy at which Cs 5p holds most of the states is −7.39 eV, and the next band begins 4.55 eV above that."]}, "run_times": {"this_property": ["Our DFT code, r²SCAN+rVV10 single point with density of states (8 atoms, 5×5×5 k-mesh, 11×11×11 k-mesh for the density of states): 32 s on 16 vCPUs (Intel Xeon)."]}}